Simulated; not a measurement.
{"title": "Ge (second layer) + Si (top layer) → Ge (top layer) + Si (second layer), on H-covered Si(001)-2×1", "sort": "direct exchange between the top two layers", "process": "epitaxy on Si from the vapour, or its doping, pretreatment or contamination", "equation": "Ge (second layer) + Si (top layer) → Ge (top layer) + Si (second layer)", "surface": "H-covered Si(001)-2×1: rows of dimers, eight to a cell. Each dangling bond bears H.", "series": [{"series": "direct exchange between the top two layers, as the cover changes (dopant: Ge; crystal: Si; face: (001)-2×1)", "what_changes": "the cover", "here": "H"}, {"series": "direct exchange between the top two layers, as the dopant changes (crystal: Si; face: (001)-2×1; cover: H)", "what_changes": "the dopant", "here": "Ge"}, {"series": "direct exchange between the top two layers, as the strain changes (dopant: Ge; crystal: Si; face: (001)-2×1; cover: H)", "what_changes": "the strain", "here": "none"}], "method": {"slab": "The slab has 7 atomic layers, and was built at the bulk's r²SCAN+rVV10 lattice constants. Its lowest two layers are held, as is the underside's ending of H. The top's reconstruction and cover were chosen, and weren't tested against others. For this record DFT relaxed all but the 64 held atoms of the slab's 160 (GeSi₁₁₁H₄₈), in a periodic cell of 15.37 by 15.37 Å at 90° (2.36 nm²) that is 22.5 Å high.", "dft": "Plane-wave PAW DFT in our DFT code, with a cutoff of 510 eV (around which the plane waves fade out), the single k-point (0.25, 0.25), Gaussian smearing of 0.02 eV and a dipole correction. Structures were converged on r²SCAN+rVV10's own forces, to 0.03 eV/Å unless a doubt says otherwise, by our optimiser, in which a learned potential only chooses the next point. Each energy is then a single point with a search for lower electronic states, magnetic ones included. The values in HSE06-D3(BJ), rev-vdW-DF2 and RPBE are such single points on r²SCAN+rVV10's structures, and not those methods' own minima or saddles. RPBE has no dispersion term, so can put a state that dispersion binds, as it does a large adsorbed molecule, far too high.", "search": "Paths were searched with the potential PET-MAD (PET-MAD-S 1.6, learned from r²SCAN without spin), with D3(BJ) added. It relaxed 32 chains of images to 2 given ends, and found 32 paths, repeats included. 7 of the lowest paths were then tried in DFT. The record gives one that runs downhill from the gas if there is one, and otherwise the lowest, preferring those without side reactions. Each saddle has a negative curvature in DFT, and was followed down on both sides. A lower path, or another reaction altogether, may exist.", "clusters": "A value “on a cluster” is the slab's in HSE06-D3(BJ), plus the named method's less HSE06-D3(BJ)'s on H30GeSi25, which is cut from each structure around the reacting atoms, with H on its 24 cut bonds. A gas is its own cluster. Those runs are our DFT code's, all-electron and scalar-relativistic, with the functionals in x2c-TZVPPall with added diffuse functions, and with no counterpoise correction. Whatever the cluster leaves out, such as most of a molecule's binding by dispersion, stays the hybrid's. As a test of the cut, the change from r²SCAN+rVV10 to HSE06-D3(BJ) in the reaction energy differs by 0.01 eV between cluster and slab, or 5% of that value.", "zero_point_terms": "They are harmonic, from the vibrations of 10 atoms at and around the reacting bonds, with all the others held. Each is for r²SCAN+rVV10's own states, and needn't suit a method whose value is between others.", "warnings": "The optimiser's points go through the program's interface for dynamics, which can warn of a trajectory's energy whenever the search jumps to an unrelated structure. A real change of electronic state at a given structure shows against its single point, and is then listed as a doubt."}, "known_errors": ["This sort of step hasn't been checked against measurements. Where 17 of our saddles' energies from the gas were set against experiments, mostly for small molecules on silicon and metals, r²SCAN+rVV10 was off by 0.38 eV on average (70% of their mean size), and too low in 16. On the same structures the error was 0.30 eV (55%) in rev-vdW-DF2, 0.28 eV (51%) in RPBE.", "In 94 random steps of this kind, a second search with two to four times the tries found a path more than 0.1 eV lower, or one with no barrier, in 6, where barriers averaged 1.0 eV. Six slower ones hadn't ended, and neither search can find a mechanism that wasn't among its routes.", "On our structures, mostly of non-metals, VASP's single points repeated 133 of r²SCAN+rVV10's barriers to 0.008 eV on average (1% of their mean size), and 159 reaction energies to 0.012 eV (1%). A finer k-mesh moved such values by under 0.01 eV on average (under 1%), and by 0.17 eV at most.", "Energies are electronic ones, extrapolated to no smearing, with no zero-point, thermal or entropy terms and no spin–orbit coupling. They hold for this slab and coverage, and the slab's size wasn't varied for this case."], "doubts": ["Some of these results are doubtful; see the notes after them."], "reacting_bonds": {"site_and_mechanism": "the two bonded atoms swap places directly, with no adatom or vacancy to help"}, "outcome": "4 saddles were found on the path.", "values": [{"quantity": "barrier", "definition": "The energy of saddle 2 less that of the surface before the step. It's the path's largest rise from a minimum to a later saddle.", "eV": {"r²SCAN+rVV10": 3.59, "HSE06-D3(BJ)": 3.71, "rev-vdW-DF2": 3.42, "RPBE": 3.43, "ωB97M-V on a cluster": null}, "agreement": "The slab's 3 methods with dispersion span 0.29 eV, or 8% of r²SCAN+rVV10's value.", "zero_point_term_to_add_eV": {"r²SCAN+rVV10": -0.09}}, {"quantity": "reverse barrier", "definition": "The energy of saddle 2 less that of the path's end. It's the largest such rise on the way back from the path's end.", "eV": {"r²SCAN+rVV10": 3.49, "HSE06-D3(BJ)": 3.61, "rev-vdW-DF2": 3.32, "RPBE": 3.34, "ωB97M-V on a cluster": null}, "agreement": "The slab's 3 methods with dispersion span 0.29 eV, or 8% of r²SCAN+rVV10's value.", "zero_point_term_to_add_eV": {"r²SCAN+rVV10": -0.09}}, {"quantity": "reaction energy", "definition": "The energy of the path's end less that of the surface before the step. It's negative where the step releases energy. The product is the minimum in which this path ends, and may not be the lowest.", "eV": {"r²SCAN+rVV10": 0.11, "HSE06-D3(BJ)": 0.1, "rev-vdW-DF2": 0.1, "RPBE": 0.09, "ωB97M-V on a cluster": 0.14}, "agreement": "The slab's 3 methods with dispersion agree on the sign, and span 0.01 eV, or 9% of r²SCAN+rVV10's value. RPBE, without dispersion, has the same sign as r²SCAN+rVV10.", "zero_point_term_to_add_eV": {"r²SCAN+rVV10": -0.01}}], "rate_constants": {"about": "log₁₀ of rates in s⁻¹ over one saddle at one site, by harmonic transition-state theory. Each takes its method's energies, and r²SCAN+rVV10's quantum vibrations of the atoms that the zero-point terms cover, with those under 50 cm⁻¹ raised to that. The spread is that of the methods with dispersion. It isn't the whole error, since tunnelling, other paths, anharmonic motion and the other atoms' entropy are left out. None is given where a barrier is too low for the theory, or from a molecule that the method binds by under 3kT. They haven't been checked against measurements, and aren't rates of growth or etching.", "tables": [{"of": "From the surface before the step over saddle 2.", "rates": [{"celsius": 400, "log10_per_second": {"r²SCAN+rVV10": -12.1, "HSE06-D3(BJ)": -12.9, "rev-vdW-DF2": -10.8, "RPBE": -10.9}, "spread_in_decades": 2.1}, {"celsius": 600, "log10_per_second": {"r²SCAN+rVV10": -6.0, "HSE06-D3(BJ)": -6.6, "rev-vdW-DF2": -5.0, "RPBE": -5.0}, "spread_in_decades": 1.6}, {"celsius": 800, "log10_per_second": {"r²SCAN+rVV10": -2.1, "HSE06-D3(BJ)": -2.6, "rev-vdW-DF2": -1.3, "RPBE": -1.4}, "spread_in_decades": 1.3}, {"celsius": 1000, "log10_per_second": {"r²SCAN+rVV10": 0.5, "HSE06-D3(BJ)": 0.1, "rev-vdW-DF2": 1.2, "RPBE": 1.2}, "spread_in_decades": 1.1}]}, {"of": "Backwards from the path's end over saddle 2.", "rates": [{"celsius": 400, "log10_per_second": {"r²SCAN+rVV10": -11.4, "HSE06-D3(BJ)": -12.3, "rev-vdW-DF2": -10.1, "RPBE": -10.3}, "spread_in_decades": 2.2}, {"celsius": 600, "log10_per_second": {"r²SCAN+rVV10": -5.4, "HSE06-D3(BJ)": -6.1, "rev-vdW-DF2": -4.5, "RPBE": -4.6}, "spread_in_decades": 1.6}, {"celsius": 800, "log10_per_second": {"r²SCAN+rVV10": -1.7, "HSE06-D3(BJ)": -2.2, "rev-vdW-DF2": -0.9, "RPBE": -1.0}, "spread_in_decades": 1.3}, {"celsius": 1000, "log10_per_second": {"r²SCAN+rVV10": 0.9, "HSE06-D3(BJ)": 0.4, "rev-vdW-DF2": 1.5, "RPBE": 1.5}, "spread_in_decades": 1.1}]}]}, "notes": ["Where two minima follow each other on the path, the saddle between them wasn't located. They can differ in conformation or in bonding.", "ωB97M-V on a cluster gave no energy for saddle 2. A closed shell or a doublet on the cluster can't stand for the slab's spin."], "states": {"about": "All of these are r²SCAN+rVV10's, unless a key names another method. An atom's number is its place in the cell, and a bonded neighbour is any atom within about 1.3 times the sum of the covalent radii, which at a saddle can be a mere contact. Energies count from the surface before the step, with any arriving gas far away. An imaginary wavenumber is from DFT's curvature along a direction that the optimiser's model gave, so its size is a lower limit. Stiff vibrations are the harmonic ones above 1300 cm⁻¹, of the atoms around the reacting bonds alone. Bader's charges are left out where their basins were doubtful, and on a slab with covalent bonds between like atoms, where their signs can mislead. Löwdin's are on another scale, and are too positive by the electrons that their orbitals miss, as their mean shows. Atoms' moments are Hirshfeld's. A slab's gap and edges are those of the whole thin slab at its k-points, surface states and underside included, so they aren't the material's own. Those points omit Γ, so they can overstate even the slab's gap, and serve only to compare states. The dipole is the whole cell's, and is positive where its positive end is on top.", "in_order": [{"state": "the surface before the step", "is": "a minimum", "energy_eV": 0.0, "stiff_vibrations_per_cm": [2155, 2159, 2162], "bonded_neighbours_Å": {"Si11": "H159 1.49, Si27 2.35, Si12 2.41, Ge23 2.39", "Ge23": "Si39 2.39, Si11 2.39, Si7 2.39, Si38 2.41"}, "loewdin_charges_e": {"Si11": 0.18, "Ge23": -0.09, "mean of all atoms": 0.04}, "gap_eV": {"r²SCAN+rVV10": 1.98, "HSE06-D3(BJ)": 2.44}, "band_edges_from_the_vacuum_eV": {"r²SCAN+rVV10": {"highest_filled": -5.37, "lowest_empty": -3.39}, "HSE06-D3(BJ)": {"highest_filled": -5.62, "lowest_empty": -3.18}}, "dipole_e_Å": 0.21}, {"state": "the path's start", "is": "a minimum", "energy_eV": 0.0}, {"state": "saddle 1", "is": "a saddle", "energy_eV": 3.1, "imaginary_wavenumber_per_cm": 260, "stiff_vibrations_per_cm": [2138, 2156, 2196], "bonded_neighbours_Å": {"Si11": "H159 1.49, Ge23 2.26, Si12 2.41, Si7 2.62", "Ge23": "Si11 2.26, Si38 2.37, Si39 2.38, Si7 2.91"}, "loewdin_charges_e": {"Si11": 0.31, "Ge23": 0.07, "mean of all atoms": 0.04}, "gap_eV": {"r²SCAN+rVV10": 0.55, "HSE06-D3(BJ)": 0.89}, "dipole_e_Å": 0.22, "other_bonds_since_the_reactants": "Si7–Si11 formed, and Si11–Si27 parted"}, {"state": "intermediate 1", "is": "a minimum", "energy_eV": 2.02, "other_bonds_since_the_reactants": "Si7–Si11 and Ge23–Si27 formed, and Si7–Ge23 and Si11–Si27 parted"}, {"state": "intermediate 2", "is": "a minimum", "energy_eV": 3.23, "other_bonds_since_the_reactants": "Si7–Si11 and Ge23–Si27 formed, and Si7–Ge23, Si11–Si12 and Si11–Si27 parted"}, {"state": "saddle 2", "is": "a saddle", "energy_eV": 3.59, "imaginary_wavenumber_per_cm": 144, "stiff_vibrations_per_cm": [2140, 2153, 2157], "bonded_neighbours_Å": {"Si11": "H159 1.49, Ge23 2.31, Si7 2.33, Si38 2.88", "Ge23": "Si11 2.31, Si39 2.44, Si27 2.51, Si38 2.56"}, "loewdin_charges_e": {"Si11": 0.18, "Ge23": -0.08, "mean of all atoms": 0.04}, "moments_muB": {"cell": 0.0, "Si12": 0.57, "Si11": -0.38}, "gap_eV": {"r²SCAN+rVV10": 0.72, "HSE06-D3(BJ)": 0.97}, "dipole_e_Å": 0.23, "other_bonds_since_the_reactants": "Si7–Si11, Si11–Si38 and Ge23–Si27 formed, and Si7–Ge23, Si11–Si12 and Si11–Si27 parted"}, {"state": "intermediate 3", "is": "a minimum", "energy_eV": 1.4, "other_bonds_since_the_reactants": "Si7–Si11, Si11–Si38, Si12–Ge23 and Ge23–Si27 formed, and Si7–Ge23, Si11–Si12, Si11–Si27 and Ge23–Si38 parted"}, {"state": "saddle 3", "is": "a saddle", "energy_eV": 2.41, "imaginary_wavenumber_per_cm": 282, "stiff_vibrations_per_cm": [2065, 2142, 2163], "bonded_neighbours_Å": {"Si11": "H159 1.50, Si7 2.35, Si38 2.38, Si39 2.58, Ge23 2.67", "Ge23": "Si27 2.45, Si12 2.45, Si11 2.67"}, "loewdin_charges_e": {"Si11": 0.07, "Ge23": -0.04, "mean of all atoms": 0.04}, "gap_eV": {"r²SCAN+rVV10": 0.72, "HSE06-D3(BJ)": 1.14}, "dipole_e_Å": 0.14, "other_bonds_since_the_reactants": "Si7–Si11, Si11–Si38, Si11–Si39, Si12–Ge23 and Ge23–Si27 formed, and Si7–Ge23, Si11–Si12, Si11–Si27, Ge23–Si38 and Ge23–Si39 parted"}, {"state": "intermediate 4", "is": "a minimum", "energy_eV": 1.32, "other_bonds_since_the_reactants": "Si7–Si11, Si11–Si38, Si11–Si39, Si12–Ge23, Ge23–Si27 and Ge23–H159 formed, and Si7–Ge23, Si11–Si12, Si11–Ge23, Si11–Si27, Ge23–Si38 and Ge23–Si39 parted"}, {"state": "saddle 4", "is": "a saddle", "energy_eV": 1.47, "imaginary_wavenumber_per_cm": 479, "stiff_vibrations_per_cm": [1751, 2151, 2154], "bonded_neighbours_Å": {"Si11": "H159 1.90, Si39 2.34, Si7 2.36, Si38 2.38, Ge23 2.77", "Ge23": "H159 1.60, Si27 2.42, Si12 2.46, Si11 2.77"}, "loewdin_charges_e": {"Si11": 0.11, "Ge23": -0.07, "mean of all atoms": 0.04}, "gap_eV": {"r²SCAN+rVV10": 1.85, "HSE06-D3(BJ)": 2.24}, "dipole_e_Å": 0.16, "other_bonds_since_the_reactants": "Si7–Si11, Si11–Si38, Si11–Si39, Si12–Ge23, Ge23–Si27 and Ge23–H159 formed, and Si7–Ge23, Si11–Si12, Si11–Si27, Si11–H159, Ge23–Si38 and Ge23–Si39 parted"}, {"state": "the path's end", "is": "a minimum", "energy_eV": 0.11, "stiff_vibrations_per_cm": [2063, 2158, 2160], "bonded_neighbours_Å": {"Si11": "Si39 2.35, Si7 2.35, Si38 2.38, Ge23 2.39", "Ge23": "H159 1.54, Si11 2.39, Si27 2.39, Si12 2.45"}, "loewdin_charges_e": {"Si11": 0.04, "Ge23": 0.03, "mean of all atoms": 0.04}, "gap_eV": {"r²SCAN+rVV10": 1.98, "HSE06-D3(BJ)": 2.44}, "dipole_e_Å": 0.21, "other_bonds_since_the_reactants": "Si7–Si11, Si11–Si38, Si11–Si39, Si12–Ge23, Ge23–Si27 and Ge23–H159 formed, and Si7–Ge23, Si11–Si12, Si11–Si27, Si11–H159, Ge23–Si38 and Ge23–Si39 parted"}]}, "structures": {"about": "Positions in Å of the reacting groups and the atoms that hold them, with the vacuum along +z. The slab is periodic in its plane, so two bonded atoms may be printed a cell apart. The minima and saddles are r²SCAN+rVV10's.", "the path's start": "Si7 8.42 3.81 15.02; Si11 8.42 7.72 15.02; Si12 10.83 7.69 14.99; Ge23 7.78 5.76 13.80; Si27 7.80 9.62 13.77; Si38 5.74 5.77 12.52; Si39 9.62 5.77 12.27; H159 7.89 7.73 16.41", "saddle 1": "Si7 8.76 3.95 15.29; Si11 8.73 6.56 15.48; Si12 10.93 7.45 15.07; Ge23 7.72 6.02 13.53; Si27 7.71 9.46 13.91; Si38 5.63 5.80 12.44; Si39 9.70 5.74 12.23; H159 7.94 6.89 16.69", "saddle 2": "Si7 8.51 3.40 15.37; Si11 7.00 5.15 15.11; Si12 11.18 7.67 15.01; Ge23 7.84 6.84 13.77; Si27 7.77 9.34 13.61; Si38 5.80 5.84 12.59; Si39 9.60 5.88 12.37; H159 6.17 5.54 16.29", "saddle 3": "Si7 8.40 3.71 15.03; Si11 7.50 5.61 13.99; Si12 11.02 7.79 14.98; Ge23 8.59 7.69 15.26; Si27 7.90 9.52 13.79; Si38 5.72 5.68 12.41; Si39 9.56 5.93 12.45; H159 6.54 6.14 15.02", "saddle 4": "Si7 8.41 3.85 14.97; Si11 7.83 5.79 13.75; Si12 10.85 7.65 15.01; Ge23 8.44 7.94 15.39; Si27 7.78 9.59 13.75; Si38 5.77 5.78 12.54; Si39 9.63 5.78 12.27; H159 7.53 6.63 15.44", "the path's end": "Si7 8.40 3.83 14.99; Si11 7.79 5.74 13.76; Si12 10.85 7.69 14.99; Ge23 8.40 7.69 15.02; Si27 7.79 9.63 13.76; Si38 5.76 5.76 12.53; Si39 9.61 5.76 12.28; H159 7.85 7.69 16.46"}, "notes_on_the_results": {"doubts": ["In at least one state a bare dimer is flat, with opposed spins, where the clean face's are buckled. ", "Intermediate 2 lies 1.21 eV above intermediate 1. No path up to it was converged, so a higher saddle may lie there."]}, "run_times": ["r²SCAN+rVV10 relaxation in our DFT code, with the learned potential PET-MAD choosing the steps, 4 runs (160 atoms): 36 to 47 s each on 16 vCPUs (AMD EPYC).", "r²SCAN+rVV10 single point in our DFT code, with a search for lower electronic states, 21 runs (160 atoms): 72 to 359 s each on 16 vCPUs (AMD EPYC).", "search for the step's paths with the learned potential PET-MAD and D3(BJ) (160 atoms): 6,909 s on 16 vCPUs (AMD EPYC).", "r²SCAN+rVV10 search for saddles and their ends in our DFT code, with the learned potential PET-MAD choosing the steps, 2 runs (160 atoms): 2,599 to 6,629 s each on 16 vCPUs (AMD EPYC).", "rev-vdW-DF2 single point in our DFT code, with a search for lower electronic states (160 atoms): 57 s on 16 vCPUs (AMD EPYC).", "RPBE single point in our DFT code, with a search for lower electronic states (160 atoms): 51 s on 16 vCPUs (AMD EPYC).", "HSE06-D3(BJ) single point in our DFT code, with a search for lower electronic states (160 atoms): 29 s on one H200.", "rev-vdW-DF2 single points on 5 structures in our DFT code, with a search for lower electronic states (160 atoms): 447 s on 16 vCPUs (AMD EPYC).", "RPBE single points on 5 structures in our DFT code, with a search for lower electronic states (160 atoms): 416 s on 16 vCPUs (AMD EPYC).", "HSE06-D3(BJ) single points on 5 structures in our DFT code, with a search for lower electronic states (160 atoms): 117 s on one H200.", "r²SCAN+rVV10 force constants by finite differences in our DFT code, 6 runs (160 atoms): 543 to 3,678 s each on 16 vCPUs (AMD EPYC).", "single points of a molecule or a capped cluster in HSE06-D3(BJ), ωB97M-V, r²SCAN+rVV10, in a triple-zeta basis, in our DFT code, 5 runs (56 atoms): 136 to 163 s each on 16 vCPUs (AMD EPYC)."]}